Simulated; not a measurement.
{"formula": "CuMn(SeO4)2", "space_group": "C2/m", "property": "altermagnetism and spin splitting", "method": {"name": "r²SCAN+U (U = 3 eV on Cu and 1.7 eV on Mn)", "program": "dft", "known_error": "Its classing of a given order agreed with a second analysis for all 137 antiferromagnets in our tests, so it is as sure as the calculated order and structure."}, "notes": ["These values belong to the calculated collinear order, which may well not be the real one, and another order would have others.", "The remaining notes are on the crystal's structure and ground state.", "In our tests on ten oxides and oxychlorides of divalent Cu, the gap in r²SCAN with a U missed measured ones by 0.4 eV on average, and was from 1.0 too narrow to 0.4 too wide.", "r²SCAN+U can choose the wrong magnetic order, or give one to a crystal that really has none.", "Where Cu is beyond divalent, the gap and the moments can be false: r²SCAN with a U gave both to LaCuO₃, whose films are paramagnetic metals (Wang et al., arXiv:2504.07369, 2025).", "With a U, an order of the d orbitals can distort a crystal far more than it really does."], "values": {"is_altermagnet": false, "largest_spin_moment_within_a_sphere_μB": 4.23}, "structure": {"cell": {"a": 10.128, "b": 5.434, "c": 6.757, "beta": 127.21}, "sites": [["Cu", "2a", 0, 0, 0], ["Mn", "2c", 0, 0, 0.5], ["Se", "4i", 0.3936, 0, 0.6654], ["O", "4i", 0.2619, 0, 0.7286], ["O", "4i", 0.3145, 0, 0.3743], ["O", "8j", 0.01, 0.242, 0.7887]], "relaxed_in": "r²SCAN+U (U = 3 eV on Cu and 1.7 eV on Mn)", "starting_structure": "a calculated one from the Alexandria database"}, "ground_state": {"method": "r²SCAN+U", "program": "dft", "energy_above_hull_meV_per_atom": 102, "magnetic_order": "antiferromagnetic"}, "notes_on_the_results": {"notes": ["In the calculated order, spins are opposed in all of the Cu–Mn pairs at 3.38 Å and in half at 4.87 Å. The real crystal's pattern can be another.", "It isn't an altermagnet, since a translation takes one spin's atoms to the other's, which makes the two spins' bands the same at every k-point. None of the orders that were searched is one.", "The remaining notes are on the crystal's structure and ground state.", "The crystal's relaxation began in space group P-3m1 with 12 atoms in the primitive cell, and didn't keep that symmetry."]}}